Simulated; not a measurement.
{"formula": "BaV2O6", "space_group": "C2/m", "property": "refractive index and optical absorption", "method": {"name": "r²SCAN by independent particles, moved to HSE06's gap, without excitons, local fields, phonons or spin–orbit coupling", "program": "dft", "known_error": "In our tests on 54 crystals with direct gaps over 1.2 eV, it missed the refractive index measured below the gap by 3% on average, while Abbe numbers were about a quarter too high, and absorption near the edge was often only half the measured."}, "notes": ["The onsets share the error of HSE06's gap. In our tests on 25 oxides of early transition metals to which it gave 2 to 4 eV, HSE06 missed the measured gap, mostly an edge of absorption, by 0.4 eV on average, and was usually too wide.", "Coordinates of k are in the reciprocal axes of the conventional cell.", "The remaining notes are on the crystal's structure and ground state.", "In our tests on thirteen oxides of pentavalent V, the gap in r²SCAN was from 13% narrower than the measured one to 30% wider, and more often wider."], "values": {"refractive_index_at_long_wavelengths": 2.17, "electronic_permittivity": 4.72, "refractive_index_at_589_nm": 2.26, "refractive_index_at_589_nm_by_polarisation": {"nearly perpendicular to the ab plane": 2.21, "along b": 2.22, "at 5° from a": 2.35}, "birefringence_at_long_wavelengths": 0.124, "birefringence_at_589_nm": 0.139, "abbe_number": 18, "onset_of_direct_absorption_at_1_per_μm_eV": 4.08, "onset_above_band_gap_eV": 0.16, "onset_of_direct_absorption_at_10_per_μm_eV": 4.29, "direct_absorption_at_589_nm_per_μm": 0, "efficiency_of_an_ideal_solar_cell_0.5_μm_thick_by_direct_absorption_percent": 0.0}, "structure": {"cell": {"a": 9.112, "b": 3.659, "c": 7.66, "beta": 104.9}, "sites": [["Ba", "2a", 0, 0, 0], ["V", "4i", 0.1794, 0, 0.6241], ["O", "4i", 0.0101, 0, 0.6663], ["O", "4i", 0.2945, 0, 0.8342], ["O", "4i", 0.3054, 0, 0.4377]], "relaxed_in": "r²SCAN", "starting_structure": "a calculated one from the Alexandria database"}, "ground_state": {"method": "r²SCAN", "program": "dft", "energy_above_hull_meV_per_atom": 83, "magnetic_order": "none"}, "notes_on_the_results": {"notes": ["Every transition is moved up by 1.19 eV, which makes the least direct gap 4.07 eV, as in HSE06. The band gap in HSE06 is 3.92 eV, and without phonons nothing is absorbed between the two.", "The transition across r²SCAN's least direct gap, at a point near k = (0.46, 0.36, −0.03), is weak: its Kane energy 2|p|²/m is 0.13 eV, as a mean over polarisations. No transition at that point up to 3.0 eV higher has a mean Kane energy of 1 eV.", "Some polarisation reaches 1 per μm at 4.07 eV, and at 4.19 eV all of them do, a spread of 0.12 eV. The first polarisation lies at 5° from a and the last nearly perpendicular to the ab plane, 89° apart.", "Up to 11 eV, the mean ε₂, smoothed by 0.1 eV, has peaks of 7.4 at 4.8 eV, 5.6 at 6.7 eV and 5.8 at 8.1 eV.", "The remaining notes are on the crystal's structure and ground state.", "The crystal lies 83 meV per atom above another structure of this formula, one from the Materials Project in space group C222."]}, "run_times": {"this_property": ["HSE06 single point with band energies (9 atoms, 100 k-points, bands at 7 k-points): 20 s on 16 vCPUs (AMD EPYC).", "r²SCAN single point with independent-particle optics (9 atoms, 162 k-points, 79 bands, k·p interpolation between the k-points): 40 s on 4 vCPUs (AMD EPYC).", "r²SCAN single point with independent-particle optics (9 atoms, 162 k-points, 1 k-point for the optics, 30 empty bands): 13 s on 4 vCPUs (AMD EPYC).", "Together these used 8.9 vCPU-minutes."]}}